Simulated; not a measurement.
{"formula": "CeUBr2Cl4", "space_group": "Pm", "property": "Bader charges", "method": {"name": "r²SCAN+U (U = 1 eV on Ce and 1 eV on uranium), with Bader's analysis of the density", "program": "our DFT code", "known_error": "In our tests on over 100 crystals, our DFT code's and VASP's mean charges of an element differed by 0.01 e in the median, and by about 0.3 e at most, in perchlorates, where our DFT code's match a calculation with all the electrons."}, "notes": ["A Bader charge is not an oxidation state: in a salt it's usually smaller, and in an alloy it also counts how the atoms share the space.", "Our own script averages the atoms' charges, and gives any maximum of the density on a bond between two like atoms of a non-metal or metalloid to those atoms.", "The values leave out spin–orbit coupling.", "The remaining notes are on the crystal's structure and ground state.", "The ground state's moments on uranium are the spins alone, without the orbital moments that spin–orbit coupling brings. The real moments on uranium, and their order, may be quite different, or they may vanish.", "In our tests on UO₂, CeO₂ and CeF₃, the gap in r²SCAN+U was about 1 to 3 eV too narrow (against the measured gaps in Chen and Kaltsoyannis, J. Phys. Chem. C 126, 11426, 2022; Lukens et al., Chemical Science, 2023; and Itoh et al., Journal of Luminescence, 2009).", "With spin–orbit coupling a gap in r²SCAN+U is usually too narrow, so it needn't be nearer the real one than the gap without.", "r²SCAN+U can choose the wrong magnetic order, or give one to a crystal that really has none."], "caution": "The crystal's structure or ground state is in some doubt; see the notes after the results.", "structure": {"cell": {"a": 7.446, "b": 4.367, "c": 7.7, "beta": 117.05}, "sites": [["Ce", "1a", 0, 0, 0], ["U", "1b", 0.344, 0.5, 0.6736], ["Br", "1a", 0.3863, 0, 0.4122], ["Br", "1b", 0.9542, 0.5, 0.2581], ["Cl", "1a", 0.0708, 0, 0.6509], ["Cl", "1a", 0.5731, 0, 0.9336], ["Cl", "1b", 0.2693, 0.5, 0.0201], ["Cl", "1b", 0.7654, 0.5, 0.7393]], "relaxed_in": "r²SCAN+U (U = 1 eV on Ce and 1 eV on uranium)", "starting_structure": "a calculated one from the Open Quantum Materials Database"}, "values": {"mean_charges_e": {"Ce": 2.09, "U": 2.12, "Br": -0.67, "Cl": -0.72}, "mean_basin_volumes_Å3": {"Ce": 19.4, "U": 20.8, "Br": 33.7, "Cl": 27.0}}, "ground_state": {"method": "r²SCAN+U", "program": "our DFT code", "energy_above_hull_meV_per_atom": 0, "magnetic_order": "antiferromagnetic", "kind_of_order_is_decided_in_this_method": false}, "notes_on_the_results": {"notes": ["The basins leave out 3% of the cell, where the density is under 0.001 electrons per bohr³.", "The remaining notes are on the crystal's structure and ground state.", "The magnetic order is undecided, since the lowest states are too close to rank with confidence.", "The gap depends on the order: in r²SCAN+U and on the same k-points, another state, with a net moment of 4.0 μB per formula unit, has a gap that is 0.06 eV narrower."]}, "run_times": {"this_property": ["Our DFT code, r²SCAN+U single point with Bader charges (16 atoms, 105 k-points, spin-polarised): 1.9 min on 16 vCPUs (AMD EPYC)."]}}